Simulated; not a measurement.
{"formula": "CrCoPt2", "space_group": "I4/mmm", "property": "relaxed structure and formation energy", "method": {"name": "r²SCAN", "program": "our DFT code", "known_error": "On magnetic metals in our tests, it missed measured formation enthalpies by 0.08 eV per atom and volumes by 2% on average. Its competing phases and elements may have used any of our builds. Put on one zero, their energies agreed within 0.13 meV per atom in nine of ten, but about one magnetic run in fifty ended in another state."}, "notes": ["A learned potential took the relaxation's first steps, and DFT finished it. No distortion of lower symmetry was looked for, except any that an order of spins or orbitals brings, so the crystal may be unstable against one.", "The values with spin–orbit coupling rest on a further run, with no atom moved and the spins started along c. All the others leave it out. In our tests on six compounds, our DFT code and VASP differed by 0.01 eV per atom on average in the coupling's effect on the formation energy.", "The hull is built from a list of measured and predicted phases of these elements, in the same method. Most of those were relaxed by a learned potential and then loosely by DFT, which in a few left the potential's cell as it was.", "In our tests the cohesive energies of 22 transition metals missed by 0.4 eV per atom on average, and a compound carries its elements' errors in proportion.", "The states at the Fermi level are averaged over about 0.1 eV.", "The formation energy is relative to antiferromagnetic bcc Cr, ferromagnetic fcc Co (lower in r²SCAN than its usual form) and fcc Pt.", "r²SCAN puts the magnetic metals Cr, Fe and Co too low in energy beside many of their compounds, so one that has been made can seem unstable, most of all where that element is among its competing phases. In our tests, the formation energies of CoSb, Co₂P, Zr₂Co, HfCo₂, FeGe, FeSi and Cr₃Si lay about 0.1 to 0.2 eV per atom above measured ones, but those of Pt's alloys with Cr or Fe (CrPt₃, FePt, FePt₃ and Fe₃Pt) lay about as far below.", "r²SCAN can give a metal moments that are too large, or that the real one lacks, and can choose the wrong order."], "caution": "Some of these results are doubtful; see the notes after them.", "structure": {"cell": {"a": 3.842, "c": 7.513}, "sites": [["Cr", "2a", 0, 0, 0], ["Co", "2b", 0, 0, 0.5], ["Pt", "4d", 0, 0.5, 0.25]], "relaxed_in": "r²SCAN", "before_relaxation": {"source": "a calculated one from the Alexandria database", "space_group": "I4/mmm", "cell": {"a": 3.809, "c": 7.541}, "sites": [["Cr", "2a", 0, 0, 0], ["Co", "2b", 0, 0, 0.5], ["Pt", "4d", 0, 0.5, 0.25]]}}, "values": {"formation_energy_eV_per_atom": -0.267, "energy_above_hull_meV_per_atom": 58, "cohesive_energy_eV_per_atom": 5.16, "band_gap_eV": 0.0, "states_at_fermi_level_per_eV_per_atom": 0.87, "unenhanced_sommerfeld_coefficient_mJ_per_K2_per_mol_of_atoms": 2.05, "density_g_per_cm3": 15.01, "volume_Å3_per_atom": 13.86, "magnetic_order": "antiferromagnetic", "kind_of_order_is_decided_in_this_method": false, "net_moment_μB_per_formula_unit": 0.0, "formation_energy_with_spin_orbit_eV_per_atom": -0.254, "band_gap_with_spin_orbit_eV": 0.0, "states_at_fermi_level_with_spin_orbit_per_eV_per_atom": 0.88, "dimensions_of_bonding": 3, "is_polar": false, "nearest_neighbours_Å": {"Co–Pt": 2.69, "Cr–Pt": 2.69}, "neighbours": {"Cr": "8 Pt at 2.69 Å and 4 Co at 2.72 Å [cuboctahedron]", "Co": "8 Pt at 2.69 Å and 4 Cr at 2.72 Å [cuboctahedron]", "Pt": "4 Cr at 2.69 Å, 4 Co at 2.69 Å and 4 Pt at 2.72 Å [cuboctahedron]"}, "shortest_distances_of_other_pairs_Å": {"Cr–Cr": 3.84, "Co–Co": 3.84}, "lowest_mixture_of_other_formulas": [{"formula": "CrPt2", "space_group": "I4/mmm", "share_of_atoms": 0.5, "formation_energy_eV_per_atom": -0.413, "structure_is_from": "our own calculations"}, {"formula": "Co3Pt", "space_group": "P6_3/mmc", "share_of_atoms": 0.333, "formation_energy_eV_per_atom": -0.117, "structure_is_from": "the Materials Project"}, {"formula": "CrPt", "space_group": "P4/mmm", "share_of_atoms": 0.167, "formation_energy_eV_per_atom": -0.477, "structure_is_from": "the Materials Project"}], "energy_above_that_mixture_meV_per_atom": 58}, "measured": ["Measured on CrCoPt2 (P4/mmm): volume 13.66 Å³/atom (diffraction)."], "notes_on_the_results": {"notes": ["Another structure of this formula, one from the Materials Project in space group P4/mmm, lies 12 meV per atom below the crystal. That structure has a formation energy of −0.279 eV per atom and 13.9 Å³ per atom, and is listed with 4 atoms in its primitive cell. On its own mesh of k-points, that structure's gap is zero in r²SCAN. The Materials Project or the COD lists a sample in that space group.", "The magnetic order is undecided, since the lowest states are too close to rank with confidence.", "In its magnetic order, a distortion strains the crystal by up to 0.2%, which is averaged out in the structure that is given."]}, "run_times": {"relaxation_and_ground_state": ["The learned potential PET-OMat, first guess at the structure, which DFT may not use (4 atoms): 8 s on 4 vCPUs (AMD EPYC).", "Our DFT code, r²SCAN single point, 13 runs: from 7 s (4 atoms, 144 k-points, spin-polarised) to 63 s (8 atoms, 432 k-points, spin-polarised, light settings) on 4 vCPUs (Intel Xeon), summing to 5.9 min.", "Our DFT code, r²SCAN single point, 5 runs (spin-polarised): from 17 s (16 atoms, 200 k-points, light settings) to 48 s (16 atoms, 972 k-points) on 16 vCPUs (Intel Xeon), summing to 2.7 min.", "Our DFT code, r²SCAN relaxation (4 atoms, 800 k-points, spin-polarised, 6 steps): 45 s on 4 vCPUs (Intel Xeon).", "Our DFT code, r²SCAN relaxation, 5 runs (spin-polarised): from 17 s (4 atoms, 3,888 k-points, 3 steps) to 64 s (8 atoms, 1,944 k-points, 4 steps) on 16 vCPUs (Intel Xeon), summing to 2.9 min.", "Our DFT code, r²SCAN single point with band energies (8 atoms, 1,944 k-points, bands at 298 k-points, spin-polarised): 35 s on 16 vCPUs (Intel Xeon).", "Our DFT code, r²SCAN single point with density of states (8 atoms, 216 k-points, 1,728-point k-mesh for the density of states, spin-polarised): 20 s on 16 vCPUs (Intel Xeon).", "Our DFT code, r²SCAN+SOC single point with density of states (8 atoms, 216 k-points, 1,728-point k-mesh for the density of states): 2.3 min on 16 vCPUs (Intel Xeon).", "Together these used 2.8 vCPU-hours."]}}